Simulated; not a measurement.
{"formula": "Rb2PrCl5", "space_group": "Pnma", "property": "orbital make-up of the electronic states", "method": {"name": "r²SCAN+rVV10, with Löwdin's projections of the states", "program": "our DFT code", "known_error": "In our tests on 61 crystals, our DFT code and VASP agreed within 0.05 eV on a centre and 1 point on a share nine times in ten, but another choice of orbitals often changes a share by 10 to 60% of itself, and typically moves a centre by 0.1 eV, or by 0.3 for an early metal's d and 0.7 for a metal's p."}, "notes": ["Our DFT code projects the states on free atoms' orbitals, made orthogonal by Löwdin's method, and our own script averages over energy, so counts and shares are approximate.", "A shell's centre is the mean energy of the middle 80% of its filled states, over all its element's atoms, and its marks are the means around their 10% and 90% points. Its count includes its share of the bonds, so a formally empty shell has one too.", "Energies are from the valence-band top, and states are counted down to −17 eV. A shell may have gaps between its marks, so its centre is a mean and needn't be a level. Weight in a distant band can pull a mark far out, and the centre too.", "The shares of the highest filled and the lowest empty state are means over any states that are degenerate with them. Those within 0.3 eV can differ, since a flatter band nearby can outweigh that state.", "The rest of the states lies in shells that aren't named, such as most elements' outer s, or in no orbital, as between the atoms. Most metals' empty p shells aren't projected on, so their neighbours' counts and shares take in part of that weight.", "The d shell of Pr is wide enough to take in part of the neighbours' states, so its weight in the filled states can be too high.", "These states are calculated without spin–orbit coupling, which would split Rb 4p.", "The remaining notes are on the crystal's structure and ground state.", "Pr is calculated as trivalent, with its 4f electrons held in the core, so their moment and levels are left out. Its PAW file is pslibrary's, regenerated with an added f projector that was set by agreement with VASP.", "The gap in r²SCAN+rVV10 is usually too narrow, but the 4f levels that are left out, above all Pr's and Tb's, can really lie inside a wide gap, and make the real one narrower still."], "values": {"filled_shells": {"Rb 4p": {"electrons_per_atom": 6.0, "centre_eV": -8.1, "lower_mark_eV": -8.2, "upper_mark_eV": -8.0}, "Pr 5d": {"electrons_per_atom": 1.6, "centre_eV": null, "lower_mark_eV": null, "upper_mark_eV": -0.8}, "Cl 3p": {"electrons_per_atom": 5.6, "centre_eV": -0.96, "lower_mark_eV": -2.0, "upper_mark_eV": -0.2}}, "shares_within_0.3_eV_of_the_valence_band_top_percent": {"Cl 3p": 98, "Pr 5d": 1, "the rest": 2}, "shares_within_0.3_eV_of_the_conduction_band_bottom_percent": {"Pr 5d": 83, "Cl 3p": 9, "the rest": 8}, "shares_of_the_highest_filled_state_percent": {"Cl 3p": 98, "the rest": 1}, "shares_of_the_lowest_empty_state_percent": {"Pr 5d": 85, "Cl 3p": 6, "the rest": 8}}, "structure": {"cell": {"a": 12.927, "b": 8.947, "c": 8.111}, "sites": [["Rb", "8d", 0.1705, 0.0076, 0.0613], ["Pr", "4c", 0.0065, 0.25, 0.5749], ["Cl", "4c", 0.0081, 0.25, 0.9198], ["Cl", "4c", 0.183, 0.25, 0.3796], ["Cl", "4c", 0.2962, 0.25, 0.8438], ["Cl", "8d", 0.0723, 0.5438, 0.6686]], "relaxed_in": "r²SCAN+rVV10", "starting_structure": "a calculated one from the Materials Project"}, "ground_state": {"method": "r²SCAN+rVV10", "program": "our DFT code", "energy_above_hull_meV_per_atom": 0, "magnetic_order_without_4f_moments": "none"}, "notes_on_the_results": {"notes": ["Part of Pr 5d lies far down, among the s bands, which pull its lower mark down to −13.1 eV, and can pull its centre too, which comes out at −2.93 eV, so neither is given as a value.", "The highest energy at which Rb 4p holds most of the states is −8.00 eV, and the next band begins 5.55 eV above that."]}, "run_times": {"this_property": ["Our DFT code, r²SCAN+rVV10 single point with density of states (32 atoms, 3×3×3 k-mesh, 245-point k-mesh for the density of states): 85 s on 16 vCPUs (AMD EPYC)."]}}